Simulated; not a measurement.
{"formula": "Ir3PdGe4", "space_group": "Pm", "property": "orbital make-up of the electronic states", "method": {"name": "r²SCAN, with Löwdin's projections of the states", "program": "our DFT code", "known_error": "In our tests on 61 crystals, our DFT code and VASP agreed within 0.05 eV on a centre and 1 point on a share nine times in ten, but another choice of orbitals often changes a share by 10 to 60% of itself, and typically moves a centre by 0.1 eV, or by 0.3 for an early metal's d and 0.7 for a metal's p."}, "notes": ["Our DFT code projects the states on free atoms' orbitals, made orthogonal by Löwdin's method, and our own script averages over energy, so counts and shares are approximate.", "A shell's centre is the mean energy of the middle 80% of its filled states, over all its element's atoms, and its marks are the means around their 10% and 90% points. Its count includes its share of the bonds, so a formally empty shell has one too.", "Energies are from the Fermi level, and states are counted down to −12 eV, or −17 for Ge 4s and Ge 4p. A shell may have gaps between its marks, so its centre is a mean and needn't be a level. Weight in a distant band can pull a mark far out, and the centre too.", "Densities of states are of both spins, and are converged to about 5%, except beside narrow peaks and in dips. Those at the Fermi level are averaged over about 0.1 eV, so beside a steep edge they take in its tail.", "The rest of the states lies in shells that aren't named, such as most elements' outer s, or in no orbital, as between the atoms. Most metals' empty p shells aren't projected on, so their neighbours' counts and shares take in part of that weight.", "These states are calculated without spin–orbit coupling, which would split Ir 5d."], "values": {"filled_shells": {"Ir 5d": {"electrons_per_atom": 8.1, "centre_eV": -2.99, "lower_mark_eV": -5.9, "upper_mark_eV": -0.9}, "Pd 4d": {"electrons_per_atom": 9.2, "centre_eV": -3.64, "lower_mark_eV": -5.6, "upper_mark_eV": -1.7}, "Ge 4s": {"electrons_per_atom": 1.4, "centre_eV": -9.2, "lower_mark_eV": -11.4, "upper_mark_eV": -3.6}, "Ge 4p": {"electrons_per_atom": 2.7, "centre_eV": -4.09, "lower_mark_eV": -7.7, "upper_mark_eV": -1.0}}, "states_at_the_fermi_level_per_eV_per_atom": 0.28, "mean_states_per_eV_per_atom_in_ranges_from_the_fermi_level": {"−1.5 to 0 eV": 0.67, "−0.3 to 0 eV": 0.39, "0 to 0.3 eV": 0.23, "0 to 1.5 eV": 0.24}, "shares_at_the_fermi_level_percent": {"Ir 5d": 46, "Ge 4p": 37, "Ge 4s": 6, "Pd 4d": 5, "the rest": 6}, "states_at_the_fermi_level_per_eV_per_atom_of_its_element": {"Ir 5d": 0.35, "Pd 4d": 0.12, "Ge 4s": 0.031, "Ge 4p": 0.21}}, "structure": {"cell": {"a": 5.591, "b": 3.573, "c": 6.292, "beta": 90.39}, "sites": [["Ir", "1a", 0, 0, 0], ["Ir", "1a", 0.5, 0, 0.0843], ["Ir", "1b", 0.0016, 0.5, 0.5932], ["Pd", "1b", 0.503, 0.5, 0.494], ["Ge", "1a", 0.3005, 0, 0.7183], ["Ge", "1a", 0.8204, 0, 0.3682], ["Ge", "1b", 0.1862, 0.5, 0.2164], ["Ge", "1b", 0.6985, 0.5, 0.8776]], "relaxed_in": "r²SCAN", "starting_structure": "a calculated one from the Open Quantum Materials Database"}, "ground_state": {"method": "r²SCAN", "program": "our DFT code", "energy_above_hull_meV_per_atom": 0, "magnetic_order": "none"}, "notes_on_the_results": {"notes": ["Within 1.5 eV of the Fermi level the density of states, per eV and atom and averaged over about 0.1 eV, is highest (1.06) at −1.25 eV. Within 1.5 eV of the Fermi level it is lowest (0.15) at +0.55 eV."]}, "run_times": {"this_property": ["Our DFT code, r²SCAN single point with density of states (8 atoms, 420 k-points, 2,376-point k-mesh for the density of states): 60 s on 16 vCPUs (AMD EPYC)."]}}